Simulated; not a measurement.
{"formula": "Ba2CaTe3", "space_group": "P-3m1", "property": "point defect", "of": {"defect": "F on Te's site", "site": ["Te", "2d", "1/3", "2/3", 0.8551]}, "method": {"name": "r²SCAN+rVV10 supercell at one k-point, searched from several starting structures in PBEsol, corrected for its size, and set against HSE06's band edges", "program": "VASP 6.6.1, with our DFT code for the band edges and the permittivity, and pydefect 0.10.1 for the correction"}, "notes": ["Charges from +1 to −1 were calculated, in a supercell of 48 atoms whose images lie 9.6 Å apart. There, at one mean-value k-point, away from Γ, VASP relaxed twelve defect structures with PBEsol, and then, with r²SCAN+rVV10, the best at each charge that the defect held. A relaxation stops, often at its first step in the second functional, once it is predicted to gain under 4 meV more in the first or 8 meV in the second, and that gain is counted. One that runs out of steps may have up to 50 meV left. The size correction (after Kumagai and Oba) uses a static permittivity of 11.4 to 11.5 by axis. Of two sites it is on the one that is lowest at a charge of +1, by 0.50 eV in PBEsol. Its other charges were started only there, and on another site its levels may differ.", "Only the nearest neighbours are listed, so longer bonds may be left out.", "The remaining notes are on the crystal's structure and ground state.", "The gap in r²SCAN+rVV10 is typically 20 to 30% too narrow, by our tests.", "With spin–orbit coupling a gap in r²SCAN+rVV10 is usually too narrow, so it needn't be nearer the real one than the gap without."], "caution": "Some of these results are doubtful; see the notes after them.", "values": {"host_band_gap_eV": 2.18, "stable_charges": [1, 0], "transition_levels": [{"charges": "+1/0", "above_valence_band_eV": 2.14, "below_conduction_band_eV": 0.04, "kind": "shallow donor"}], "formation_energy_with_fermi_level_at_valence_band_top_eV": {"+1": -0.66, "0": 1.48}, "formation_energy_with_fermi_level_in_mid_gap_eV": 0.43, "growth_for_these_energies": {"favours_the_defect": "most", "chemical_potentials_from_elements_at_0_K_eV": {"F": -6.43, "Te": -3.85}, "in_equilibrium_with": ["the phases into which the crystal would decompose, in its place", "elemental Ca", "solid CaTe from the Materials Project", "solid CaF₂ from the Materials Project"]}}, "structure": {"cell": {"a": 4.797, "c": 11.804}, "sites": [["Ba", "2d", "1/3", "2/3", 0.3227], ["Ca", "1a", 0, 0, 0], ["Te", "1b", 0, 0, 0.5], ["Te", "2d", "1/3", "2/3", 0.8551]], "relaxed_in": "r²SCAN+rVV10", "starting_structure": "a calculated one from the Open Quantum Materials Database"}, "ground_state": {"method": "r²SCAN+rVV10", "program": "our DFT code", "energy_above_hull_meV_per_atom": 24, "magnetic_order": "none"}, "notes_on_the_results": {"notes": ["Aligned by the mean electrostatic potential, HSE06's valence-band top lies 0.25 eV below r²SCAN+rVV10's, and its conduction-band bottom 0.19 eV above r²SCAN+rVV10's, whose gap is 1.73 eV with the supercell's settings. These values leave out spin–orbit coupling, which narrows the ground state's gap by 0.24 eV. Unless it is said below, a deep level stays put while those edges move, so its depth changes by that edge's shift.", "The level (+1/0) is shallow: no deeper state of its electron was found by a search that began in PBEsol, and a hydrogen-like model with a calculated band mass of 0.36 free-electron masses binds it by roughly 0.038 eV.", "At a charge of +1, it has 3 Ba at 2.70 Å, where Te had 3 Ca at 3.26 Å and 3 Ba at 3.47 Å (of which 3 Ca are now 4.36 to 4.39 Å away), and lies 1.4 Å off the site.", "These energies put the crystal 24 meV per atom above its competing phases of other formulas, which is within the functional's error, so it is taken as level with them, which narrows the chemical potentials' range or fixes them.", "At a charge of −1 the extra electrons spread widely from each of the search's usual starting structures that settled in PBEsol, whose conduction band lies too low. So four distorted starting structures were relaxed again at a k-point where that band lies 0.68 eV higher. None gave a settled structure with those electrons localised in the gap. A DX centre isn't ruled out.", "With the Fermi level at the valence-band top, the formation energy is 4.13 eV at a charge of −1. By these runs that charge is never stable, and in a larger cell the defect may not keep it.", "F₂ is taken as no richer than at 1000 K and 1 bar, and all else is at 0 K. With the Fermi level less than 0.66 eV above the valence-band top its energy is below zero, so it would form until it had pushed the Fermi level back."], "on_the_method": {"known_error": "Twenty donors' levels were 0.15 eV from measured ones on average, but the seven deeper than 0.1 eV were 0.4 off and the worst 1.4; formation energies were 0.5 eV off for Schottky and Frenkel pairs, nearly all in halides, and a like calculation of neutral oxygen vacancies was 0.8 eV off."}}, "run_times": {"this_property": ["Our DFT code, r²SCAN single point, 2 runs (6 atoms): 6 s (50 k-points) and 13 s (243 k-points) on 4 vCPUs (AMD EPYC).", "Our DFT code, r²SCAN single point with band energies, 2 runs (6 atoms, 50 k-points): 10 s (bands at 20 k-points) and 15 s (bands at 52 k-points) on 4 vCPUs (AMD EPYC).", "Our DFT code, HSE06 single point with band energies (6 atoms, 50 k-points, bands at 1 k-point): 29 s on 16 vCPUs (AMD EPYC).", "Our DFT code, r²SCAN single point with band energies (6 atoms, 72 k-points, bands at 4 k-points): 6 s on 4 vCPUs (AMD EPYC).", "Our DFT code, r²SCAN DFPT Γ-point phonons, permittivity and Born charges with their ground state (6 atoms, 72 k-points, further k-points of its own for the field's response): 21 s on 16 vCPUs (AMD EPYC).", "pydefect, finite-size charge corrections, 12 runs: 1 to 4 s each on 4 vCPUs, summing to 29 s.", "Its runs, timed or not, include those on the perfect crystal, and any on an element, but not those behind its hull of competing phases."]}}